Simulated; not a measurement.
{"material": "amorphous SiO₂/largely crystalline HfO₂ with an oxide layer of 75% Y and 25% Rb", "family": "dipole layers between amorphous silica and largely crystalline hafnia", "design": {"dopant": "Y", "codopant": "Rb", "share": 25}, "added_cations_1e14_per_cm2": {"Rb": 1.81, "Y": 5.44}, "method": "Learned potentials made this structure. NEP89 quenched the two films, and PET-MAD relaxed them, and then, with every mass set to 25 u, melted the middle of the stack at 5000 K, held it at 3200 K for 4.5 ps, cooled it to 1400 K in 9 ps and then to 100 K, and relaxed it. r²SCAN at 500 eV (PAW, Γ point, dipole correction) then relaxed it for up to 12 steps, towards 0.12 eV/Å. Atoms tagged 0 stayed where the potentials put them, and those tagged 2 moved as one body. The undoped stacks' and crystalline oxides' values were calculated beforehand in the DFT code, with the same PAW files. A threshold shift is the vacuum step of a blank, which is the same stack with a layer of HfO₂, less this stack's.", "check_against_measurements": "This method missed its check: for six elements, differences between mean shifts were 0.32 V off, where 0.25 was allowed and predicting no change gives 0.44. That supports a large change's direction, and not its size. The other quantities are unchecked. No measured shift was compared for Rb. Measured with Y alone, in other stacks: −0.14 V for 0.1 nm of its oxide, and −0.22 V for 0.7 nm (Zheng et al., IEEE Transactions on Electron Devices, 2022).", "limits": "There is no silicon channel, gate metal or fixed charge, and the layer was put at the interface by hand. The potentials have no explicit long-range electrostatics. PET-MAD's energies favour large dipoles more than r²SCAN's do, so it probably exaggerates differences between layers. The slab's free faces can set its gap. The melt's height is fixed by an assumed volume for each oxide, which the added thickness mostly repeats.", "note": "This is one small glass. Its step scatters from glass to glass by 0.6 to 1.2 V, depending on the layer, so only the mean of many is a prediction. A state's shares are as the DFT code divides it among the atoms, and another division would give other shares.", "zero_of_the_shifts": "The blank only adds HfO₂ to HfO₂, which should shift nothing, yet its vacuum step lies 0.26 ± 0.05 V from that of the stack with no layer, for an unknown cause. So the zero of these shifts is unsure by about that much, and those from the blank were mostly more negative than the measured ones.", "threshold_shift_of_all_cells_V": {"mean": -1.014, "standard_error": 0.09, "cells": 125, "mean_from_the_stack_with_no_layer": -0.749}, "r2SCAN": {"vacuum_step_hafnia_less_silica_eV": -1.237, "slab_gap_eV": 4.36, "highest_filled_state_shares": {"O": 0.94, "Si": 0.0, "Hf": 0.06, "Y": 0.0, "Rb": 0.0}, "lowest_empty_state_shares": {"O": 0.54, "Si": 0.0, "Hf": 0.43, "Y": 0.03, "Rb": 0.0}, "threshold_shift_V": -0.458, "largest_force_left_eV_per_angstrom": 0.256, "dopants": {"Rb": {"effective_coordination_number": 6.95, "oxygen_bond_angstrom": 3.037, "share_of_its_oxygens_on_Si": 0.8, "share_of_its_oxygens_on_Hf": 0.27}, "Y": {"effective_coordination_number": 5.59, "oxygen_bond_angstrom": 2.288, "share_of_its_oxygens_on_Si": 0.32, "share_of_its_oxygens_on_Hf": 0.64}}, "Si_O_Si_bridges": 44, "oxygens_on_one_Si": 8, "O_O_bonds": 0}, "structure_from_the_learned_potentials": {"cell_angstrom": [10.5, 10.5, 29.0], "elements": "O O O O O Si Si O O O O O O O Si O O Si O O O Si Si Si Si O O Si O O O Si O Si O O O O O O O Si O O O Si O Si O O Si Si O O Si O Si O O Si Si O O O Si O Si O O Si O Si O O O O Hf Hf O Hf Hf O O O O O O O O Hf O O Hf Hf O Hf O Hf Hf O O O Hf O Hf Hf O Hf O Hf O O O O Hf O Hf Hf O Hf O Hf O Hf O O O O O O O O O O O O O O O Hf Hf Hf O O Y O Y O O O Rb Y O O O Y O O Rb Y Y O", "tags": "000100001100000111100001011101001111100100100110101111101101001110011110211212212211111222212122211111211222112122121222111211122212112221212112111111111111111111", "positions_angstrom": [[8.595, 2.858, 5.095], [7.49, 2.323, 7.405], [4.572, 2.184, 7.69], [5.223, 6.878, 11.986], [8.938, 7.068, 8.346], [7.246, 3.088, 5.996], [4.482, 1.883, 6.1], [7.182, 4.684, 6.279], [7.453, 3.768, 11.505], [2.847, 2.36, 9.716], [0.291, 10.341, 7.76], [3.583, 8.041, 5.643], [9.866, 8.601, 6.053], [5.073, 6.066, 6.207], [10.054, 2.414, 5.697], [10.106, 4.296, 11.507], [0.821, 6.352, 12.676], [4.208, 2.999, 9.072], [3.837, 4.587, 9.151], [5.875, 2.416, 5.416], [7.478, 7.368, 6.245], [3.532, 6.531, 6.247], [8.811, 2.454, 8.327], [5.582, 8.162, 11.039], [6.568, 6.095, 6.782], [8.802, 3.758, 9.25], [1.884, 8.612, 10.091], [3.375, 3.227, 12.721], [2.935, 6.519, 7.768], [3.495, 7.214, 14.222], [10.207, 0.818, 5.359], [3.209, 9.513, 6.231], [5.341, 5.358, 14.184], [0.803, 9.452, 10.99], [1.188, 0.57, 10.835], [3.12, 1.69, 12.233], [8.981, 1.151, 9.27], [2.65, 5.409, 5.434], [6.499, 6.269, 8.403], [5.552, 2.624, 9.967], [4.184, 0.282, 5.855], [2.167, 3.931, 5.974], [1.425, 5.528, 10.001], [8.343, 9.506, 7.872], [10.048, 2.59, 7.307], [7.678, 6.853, 9.382], [4.782, 3.793, 12.099], [9.527, 10.202, 8.769], [8.323, 5.96, 10.559], [0.786, 3.398, 5.271], [4.946, 6.776, 13.595], [2.694, 1.157, 10.761], [9.892, 9.394, 10.129], [5.654, 9.448, 12.039], [1.035, 5.184, 11.625], [2.064, 4.099, 7.609], [3.275, 9.124, 9.429], [4.931, 10.337, 14.622], [1.741, 9.798, 5.635], [8.704, 4.411, 10.704], [8.673, 8.107, 7.077], [3.147, 9.31, 7.833], [0.721, 9.125, 12.532], [4.492, 8.159, 9.85], [5.997, 9.626, 13.634], [3.262, 2.797, 5.57], [2.335, 5.307, 8.68], [7.015, 8.04, 10.269], [6.354, 1.871, 12.66], [6.03, 2.905, 11.487], [7.551, 10.01, 13.872], [0.245, 10.005, 6.169], [3.928, 2.731, 23.838], [5.115, 2.732, 20.153], [2.166, 7.452, 18.649], [1.487, 2.73, 23.899], [9.29, 1.026, 19.694], [2.636, 4.48, 23.473], [9.136, 7.979, 21.884], [8.503, 10.139, 15.613], [0.048, 6.229, 22.374], [9.177, 9.734, 23.835], [4.746, 6.193, 20.063], [1.492, 6.284, 16.187], [2.533, 9.765, 19.823], [5.061, 9.696, 20.301], [7.269, 7.485, 18.935], [9.176, 2.734, 23.837], [6.735, 2.732, 23.892], [2.635, 0.979, 23.472], [6.416, 0.982, 22.074], [1.903, 4.763, 18.932], [7.882, 4.481, 23.466], [3.565, 4.311, 19.877], [1.486, 9.728, 23.897], [0.049, 2.731, 22.368], [9.139, 0.988, 21.881], [8.659, 3.307, 16.807], [3.716, 0.87, 19.733], [2.31, 3.155, 16.664], [6.988, 9.479, 16.735], [5.216, 0.773, 18.273], [2.635, 7.978, 23.474], [2.155, 4.145, 12.205], [0.668, 6.167, 18.105], [5.298, 6.232, 22.364], [6.412, 4.482, 22.075], [7.883, 7.98, 23.466], [4.817, 8.256, 18.212], [5.977, 2.751, 18.248], [3.888, 0.982, 21.887], [10.461, 1.036, 18.04], [6.736, 6.232, 23.89], [3.929, 9.734, 23.844], [9.123, 8.043, 19.738], [3.887, 7.986, 21.887], [3.608, 8.092, 19.822], [7.885, 0.982, 23.464], [1.164, 0.98, 22.083], [0.051, 9.729, 22.368], [10.281, 6.423, 20.09], [1.227, 2.713, 18.374], [2.58, 1.029, 17.98], [5.298, 2.731, 22.365], [5.448, 2.547, 16.297], [10.079, 9.041, 15.33], [10.431, 2.582, 20.178], [1.162, 4.482, 22.087], [1.488, 6.229, 23.905], [3.931, 6.232, 23.841], [8.823, 1.557, 15.773], [6.736, 9.732, 23.892], [7.147, 4.49, 17.871], [10.352, 9.725, 20.17], [9.133, 4.487, 21.882], [3.884, 4.485, 21.884], [9.177, 6.231, 23.846], [7.871, 2.04, 18.446], [1.164, 7.976, 22.086], [6.376, 9.541, 18.632], [5.297, 9.732, 22.369], [5.901, 6.089, 18.239], [2.575, 2.559, 19.963], [6.414, 7.982, 22.075], [4.456, 8.496, 15.992], [5.933, 8.003, 14.19], [3.516, 1.39, 15.987], [3.662, 0.001, 10.196], [8.01, 4.124, 15.168], [7.923, 9.923, 19.734], [8.493, 6.477, 13.567], [1.232, 9.609, 17.94], [10.28, 4.16, 17.551], [3.588, 3.165, 14.325], [2.533, 9.503, 16.05], [1.273, 7.956, 14.358], [10.09, 7.959, 17.979], [4.586, 4.357, 18.17], [9.251, 1.299, 12.427], [6.158, 3.353, 14.392], [3.274, 4.983, 15.914], [4.934, 6.374, 16.576]]}, "structure_after_r2SCAN": {"cell_angstrom": [10.5, 10.5, 29.0], "elements": "O O O O O Si Si O O O O O O O Si O O Si O O O Si Si Si Si O O Si O O O Si O Si O O O O O O O Si O O O Si O Si O O Si Si O O Si O Si O O Si Si O O O Si O Si O O Si O Si O O O O Hf Hf O Hf Hf O O O O O O O O Hf O O Hf Hf O Hf O Hf Hf O O O Hf O Hf Hf O Hf O Hf O O O O Hf O Hf Hf O Hf O Hf O Hf O O O O O O O O O O O O O O O Hf Hf Hf O O Y O Y O O O Rb Y O O O Y O O Rb Y Y O", "tags": "000100001100000111100001011101001111100100100110101111101101001110011110211212212211111222212122211111211222112122121222111211122212112221212112111111111111111111", "positions_angstrom": [[8.595, 2.858, 5.095], [7.49, 2.323, 7.405], [4.572, 2.184, 7.69], [5.309, 6.769, 11.606], [8.938, 7.068, 8.346], [7.246, 3.088, 5.996], [4.482, 1.883, 6.1], [7.182, 4.684, 6.279], [7.42, 3.643, 11.415], [2.807, 2.345, 9.701], [0.291, 10.341, 7.76], [3.583, 8.041, 5.643], [9.866, 8.601, 6.053], [5.073, 6.066, 6.207], [10.054, 2.414, 5.697], [10.023, 4.227, 11.434], [0.732, 6.279, 12.536], [4.179, 2.983, 9.069], [3.816, 4.577, 9.16], [5.875, 2.416, 5.416], [7.478, 7.368, 6.245], [3.532, 6.531, 6.247], [8.811, 2.454, 8.327], [5.648, 8.161, 10.854], [6.568, 6.095, 6.782], [8.763, 3.806, 9.172], [1.906, 8.593, 10.075], [3.305, 3.25, 12.63], [2.935, 6.519, 7.768], [3.704, 6.744, 13.837], [10.207, 0.818, 5.359], [3.209, 9.513, 6.231], [6.022, 5.195, 13.618], [0.811, 9.426, 10.971], [1.161, 0.546, 10.825], [3.066, 1.673, 12.244], [8.99, 1.156, 9.272], [2.65, 5.409, 5.434], [6.499, 6.269, 8.403], [5.518, 2.557, 9.933], [4.184, 0.282, 5.855], [2.167, 3.931, 5.974], [1.354, 5.504, 9.937], [8.343, 9.506, 7.872], [10.048, 2.59, 7.307], [7.688, 6.849, 9.365], [4.633, 3.824, 11.889], [9.527, 10.202, 8.769], [8.235, 5.935, 10.568], [0.786, 3.398, 5.271], [5.186, 6.45, 13.185], [2.656, 1.152, 10.76], [9.902, 9.368, 10.113], [5.677, 9.363, 11.948], [0.94, 5.096, 11.512], [2.064, 4.099, 7.609], [3.28, 9.148, 9.416], [4.949, 9.86, 14.541], [1.741, 9.798, 5.635], [8.616, 4.382, 10.652], [8.673, 8.107, 7.077], [3.147, 9.31, 7.833], [0.798, 9.059, 12.51], [4.554, 8.225, 9.687], [6.084, 9.324, 13.526], [3.262, 2.797, 5.57], [2.335, 5.307, 8.68], [7.098, 8.137, 10.13], [6.167, 1.894, 12.666], [5.941, 2.915, 11.453], [7.628, 9.743, 13.783], [0.245, 10.005, 6.169], [3.803, 1.975, 23.546], [4.975, 1.981, 19.876], [2.054, 6.698, 18.415], [1.361, 1.974, 23.607], [9.169, 0.249, 19.418], [2.511, 3.724, 23.181], [9.011, 7.224, 21.592], [8.63, 9.698, 15.504], [-0.078, 5.473, 22.082], [9.052, 8.979, 23.543], [4.63, 5.45, 19.785], [1.334, 5.707, 15.982], [2.42, 8.999, 19.525], [4.946, 8.948, 19.998], [7.159, 6.765, 18.638], [9.051, 1.978, 23.545], [6.61, 1.976, 23.6], [2.51, 0.224, 23.18], [6.291, 0.226, 21.782], [1.942, 4.023, 18.403], [7.757, 3.725, 23.174], [3.461, 3.552, 19.597], [1.361, 8.972, 23.605], [-0.076, 1.976, 22.076], [9.013, 0.232, 21.589], [8.583, 2.707, 16.662], [3.573, 0.106, 19.452], [2.096, 2.261, 16.296], [7.094, 8.924, 16.533], [5.063, 0.022, 17.963], [2.51, 7.222, 23.182], [2.021, 4.055, 12.11], [0.514, 5.463, 17.874], [5.172, 5.476, 22.072], [6.286, 3.726, 21.783], [7.757, 7.225, 23.174], [4.756, 7.474, 17.889], [5.884, 1.994, 18.004], [3.763, 0.226, 21.595], [10.315, 0.217, 17.749], [6.61, 5.476, 23.598], [3.804, 8.978, 23.552], [8.995, 7.314, 19.479], [3.762, 7.23, 21.595], [3.524, 7.354, 19.526], [7.76, 0.226, 23.172], [1.039, 0.225, 21.791], [-0.074, 8.973, 22.076], [10.171, 5.675, 19.828], [1.108, 1.907, 18.073], [2.43, 0.248, 17.73], [5.173, 1.976, 22.073], [5.342, 1.906, 16.095], [10.282, 8.656, 15.363], [10.308, 1.814, 19.864], [1.037, 3.726, 21.795], [1.363, 5.473, 23.613], [3.806, 5.476, 23.549], [8.937, 1.099, 15.536], [6.611, 8.976, 23.6], [7.048, 3.762, 17.741], [10.229, 8.962, 19.888], [9.008, 3.732, 21.59], [3.759, 3.73, 21.592], [9.052, 5.475, 23.554], [7.763, 1.27, 18.176], [1.039, 7.22, 21.794], [6.295, 8.805, 18.348], [5.172, 8.977, 22.077], [5.798, 5.359, 17.97], [2.442, 1.829, 19.655], [6.288, 7.227, 21.783], [4.534, 7.779, 15.661], [6.081, 7.692, 13.923], [3.502, 0.598, 15.822], [3.644, 0.005, 10.219], [7.992, 3.658, 15.115], [7.781, 9.17, 19.525], [8.646, 6.048, 13.914], [1.108, 8.818, 17.561], [10.218, 3.494, 17.368], [3.612, 3.312, 14.208], [2.628, 8.816, 15.78], [1.393, 7.654, 14.116], [9.924, 7.206, 17.715], [4.497, 3.625, 17.912], [9.16, 1.363, 12.534], [6.002, 3.226, 14.418], [2.967, 4.267, 16.115], [4.949, 5.539, 16.212]]}, "run_times": ["melt and quench of 2 cells with the learned potential PET-MAD, 64 runs (162 atoms): 2,376 to 4,956 s each on 4 vCPUs (AMD EPYC, Intel Xeon).", "r²SCAN relaxation, 126 runs (162 atoms): 130 to 880 s each on 16 vCPUs (AMD EPYC, Intel Xeon).", "HSE06 single point, 4 runs (162 atoms): 788 to 1,684 s each on 16 vCPUs (Intel Xeon)."]}